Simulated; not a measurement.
{"formula": "YZrPd2", "space_group": "Amm2", "property": "electric field gradients and quadrupole couplings", "method": {"name": "r²SCAN", "program": "our DFT code", "known_error": "In our tests on 74 crystals, 83 quadrupole couplings of various elements lay typically 10% from the measured ones, and within 25% four times in five, though small ones can be far off."}, "notes": ["The gradients are for atoms at rest. Vzz is the tensor's principal value of largest size. A coupling is the size of eQVzz/h, for the isotope's tabulated quadrupole moment Q (Stone, IAEA, INDC(NDS)-0833, 2021). A site's number counts its element's sites in the structure's order."], "caution": "Some of these results are doubtful; see the notes after them.", "values": {"sites": {"Y": {"Vzz_1e21_V_per_m2": 3.92, "asymmetry": 0.8}, "Zr": {"Vzz_1e21_V_per_m2": 0.82, "asymmetry": 0.08, "isotope": "91Zr", "quadrupole_coupling_size_MHz": 3.5, "highest_NQR_line_MHz": 1.05}, "Pd1": {"Vzz_1e21_V_per_m2": -9.62, "asymmetry": 0.22, "Vzz_axis": "along a", "isotope": "105Pd", "quadrupole_coupling_size_MHz": 154, "highest_NQR_line_MHz": 45.6}, "Pd2": {"Vzz_1e21_V_per_m2": 5.9, "asymmetry": 0.13, "Vzz_axis": "along b", "isotope": "105Pd", "quadrupole_coupling_size_MHz": 94.1, "highest_NQR_line_MHz": 28.1}}}, "structure": {"cell": {"a": 4.517, "b": 3.513, "c": 10.326}, "sites": [["Y", "2a", 0, 0, 0], ["Zr", "2b", 0.5, 0, 0.2784], ["Pd", "2a", 0, 0, 0.731], ["Pd", "2b", 0.5, 0, 0.5562]], "relaxed_in": "r²SCAN", "starting_structure": "a calculated one from the Open Quantum Materials Database"}, "ground_state": {"method": "r²SCAN", "program": "our DFT code", "energy_above_hull_meV_per_atom": 40, "magnetic_order": "none"}, "notes_on_the_results": {"notes": ["By Löwdin's projections, Pd1's d orbitals hold 9.25 electrons, and dxy + dx²−y² − (dxz + dyz)/2 − dz² is +0.05, with z along the axis of Vzz; Pd2's d orbitals hold 9.26 electrons, and dxy + dx²−y² − (dxz + dyz)/2 − dz² is −0.05, with z along the axis of Vzz. These counts move charge from anions to cations, so they compare only between sites with like neighbours, and to about 0.03 electron. A positive imbalance makes Vzz more positive, but uneven p orbitals, which aren't counted, often outweigh it.", "The gradient at Pd1 and Pd2 is what is left of large parts that cancel. In our repeats of gradients over 0.3 × 10²¹ V/m² that passed our other checks, our DFT code's and VASP's sizes differed by over a quarter at 3 of 36 sites of Pd and 12 of 55 of Pt.", "At Y and Zr, a coarser mesh of k-points may change the gradient by up to a quarter, or by 0.04 × 10²¹ V/m² where it is small."]}, "run_times": {"this_property": ["Our DFT code, r²SCAN single point with electric field gradients, 2 runs (4 atoms): 20 s (4,608 k-points) and 41 s (12,342 k-points) on 16 vCPUs (AMD EPYC).", "Our DFT code, r²SCAN single point (4 atoms, 2,700 k-points): 52 s on 4 vCPUs (AMD EPYC).", "Together these used 20 vCPU-minutes."]}}